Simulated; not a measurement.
{"title": "HF splitting its H–F bond, from starts over GeF₂ and O, on fluorinated rutile GeO₂(110), with 5.6 terminal F and 5.6 bridging F per nm², at site 2", "sort": "a cation's further halogenation", "process": "chemical etching, by neutral molecules or atoms in a vacuum, with no ions, light or solvent", "equation": "*GeF₂ + HF(g) → *GeF₂–F + H (on 1 O)", "notation": "A star marks an atom that is bound to the rest of the solid, a dot a dangling bond, and (g) one molecule or atom in the gas. A cation is written with every halogen that touches it, shared ones included, and without its other anions, so that isn't its valence.", "surface": "fluorinated rutile GeO₂(110), with 5.6 terminal F and 5.6 bridging F per nm².", "molecules": ["HF, hydrogen fluoride"], "series": [{"series": "A molecule parts over two of the surface's atoms (the proton's relay: none; the surface: fluorinated rutile GeO₂(110), with 5.6 terminal F and 5.6 bridging F per nm²; the site: 2; the cation's halogens: F₂; the atoms to which its halves are drawn: Ge and O)", "what_changes": "the etchant", "here": "HF"}, {"series": "A molecule parts over two of the surface's atoms (the etchant: HF; the surface: fluorinated rutile GeO₂(110), with 5.6 terminal F and 5.6 bridging F per nm²; the site: 2; the cation's halogens: F₂; the atoms to which its halves are drawn: Ge and O)", "what_changes": "the proton's relay", "here": "none"}, {"series": "A molecule parts over two of the surface's atoms (the etchant: HF; the proton's relay: none; the cation's halogens: F₂; the atoms to which its halves are drawn: a cation and O)", "what_changes": "the surface and its site", "here": "fluorinated rutile GeO₂(110), with 5.6 terminal F and 5.6 bridging F per nm²; site 2, Ge and O"}], "method": {"slab": "The slab was cut from the bulk crystal, with 4 trilayers, of which the lowest 2 are held. Some of the top layer's O were each exchanged for two F, at places that were sought with the learned potential PET-MAD and ranked in r²SCAN+rVV10. Its back has the same ending, which is held too. For this record DFT relaxed all but the 78 held atoms of the slab's 156 (Ge₄₈O₈₄F₂₄), in a periodic cell of 10.62 by 10.62 Å at 72° (1.07 nm²) that is 27.5 Å high. The cell's sides and the held atoms' places were set beforehand, with our DFT code, another plane-wave PAW code.", "dft": "Plane-wave PAW DFT in VASP 6.6.1, with a cutoff of 500 eV, the Γ point alone, Gaussian smearing of 0.01 eV and a dipole correction. Each gas is one molecule in a box, at the same cutoff. The PAW datasets are VASP's F_GW_new, Ge_d, H_GW and O_GW_new, whose projectors are applied in real space on slabs. Structures were converged on r²SCAN+rVV10's own forces, to 0.03 eV/Å unless a doubt says otherwise, by our optimiser, in which a learned potential only chooses the next point. Each energy is then a single point from a fresh start, with its total moment held at a whole number. Where a closed shell on a slab had orbitals that polarise easily, or a narrow gap, a start with opposed moments was tried too, and a triplet if that won, if the gap was narrow or, in r²SCAN+rVV10, if one atom had filled and empty levels close together. A molecule with a small gap was tried at other total moments. Other methods began from r²SCAN+rVV10's moments, and on a slab kept an open shell's total. The lowest state is given, and that search can miss a lower one. The values in HSE06-D3(BJ), rev-vdW-DF2 and RPBE are such single points on r²SCAN+rVV10's structures, and not those methods' own minima or saddles. RPBE has no dispersion term, so can put a state that dispersion binds, as it does a large adsorbed molecule, far too high. Short launches in RPBE start each run, seed its spins, and print the charges of r²SCAN+rVV10's orbitals, which they then hold still. Their energies and forces, of which VASP can warn, aren't used. HSE06's exact exchange is on VASP's coarser grid (PRECFOCK = Fast), which by an estimate puts about 1% of such cases off by 0.02 to 0.05 eV, or over 10% of a small value.", "search": "Paths were searched with the potential PET-MAD (PET-MAD-S 1.6, learned from r²SCAN without spin), with D3(BJ) added. From 4 choices of reacting atoms it relaxed 112 poses with the bonds half made, tried to climb from 7 of them to saddles, and drove the bonds from 26 other starts, and found 10 paths, repeats included. 2 of the lowest paths were then tried in DFT. The record gives one that runs downhill from the gas if there is one, and otherwise the lowest, preferring those without side reactions. Each saddle has a negative curvature in DFT, and was followed down on both sides. A lower path, or another reaction altogether, may exist. Any barrier between the gas and the path's start wasn't searched for in DFT. Beside those counts, a second search from 25 new starts, with another learned potential, offered DFT one further path.", "zero_point_terms": "They are harmonic, from the vibrations of 11 atoms at and around the reacting bonds, with all the others held. DFT's are from central differences of 0.03 Å, which soften the turning of an X–H, so that a free H₂'s or HF's reads up to about 200i cm⁻¹. "}, "known_errors": ["This sort of step hasn't been checked against measurements. Where 17 saddles from the same search were set against experiments, mostly for small molecules on silicon and metals, r²SCAN+rVV10's energy from the gas was off by 0.38 eV on average (70% of their mean size), and too low in 16. These checks, and any counts of repeated searches, are from calculations in our DFT code, another code. The quickest 26 of 28 steps that were searched afresh in both codes had the same sort of outcome, though in one a search found only a part of the path. Their r²SCAN+rVV10 barriers and other energies differed by a mean 0.018 eV (under 2%), and by at most 0.05 eV but for two reaction energies (0.13 and 0.28 eV), whose searches probably found different products. The other 2 weren't compared.", "In a random 44 steps with a whole barrier, a harder search from another seed moved that by a mean 0.04 eV (3%), and lowered no highest saddle by over 0.05 eV, but in two it found only a barrier 0.3 or 0.5 eV (5 or 48%) higher. Of eight with a partial or stray path, it lowered one by 1.05 eV (75% of those barriers' mean). Of 11 with no barrier, it gave a saddle in one. ", "Energies are electronic ones, extrapolated to no smearing, with no zero-point, thermal or entropy terms and no spin–orbit coupling. They hold for this slab and coverage, and the slab's size wasn't varied for this case."], "doubts": ["Binding on this face changes with the number of layers. On the bare slab, split water is bound about 0.1 eV (7%) more weakly than with five or six.", "Some of these results are doubtful; see the notes after them."], "reacting_bonds": {"mechanism_searched": "The molecule's F goes to Ge. Its H is drawn towards O, but may end elsewhere.", "site_and_mechanism": "over two bonded atoms", "bonds_to_form": ["Ge121–F157"], "bonds_to_break": ["F157–H158"], "pairs_that_the_search_drew_together": ["O133–H158"], "bonds_free_to_break_or_stay": ["Ge121–O133"]}, "outcome": "One saddle was found on the path. The reacting atom loses a halogen on the way, so the path doesn't end in the named product.", "values": [{"quantity": "barrier, with further reactions", "definition": "The energy of the saddle less that of the path's start. It isn't that of the equation as written, since other bonds have changed too (in the saddle, Ge121–F145 parted or parting).", "eV": {"r²SCAN+rVV10": 2.02, "HSE06-D3(BJ)": 2.04, "rev-vdW-DF2": 2.11, "RPBE": 2.47}, "agreement": "The slab's 3 methods with dispersion span 0.09 eV, or 4% of r²SCAN+rVV10's value.", "zero_point_term_to_add_eV": {"r²SCAN+rVV10": -0.04}}, {"quantity": "saddle's energy from the gas, with further reactions", "definition": "The energy of the saddle less that of the reactants apart. It's negative where the saddle lies below the gas's level. It isn't that of the equation as written, since other bonds have changed too (in the saddle, Ge121–F145 parted or parting).", "eV": {"r²SCAN+rVV10": 1.66, "HSE06-D3(BJ)": 1.76, "rev-vdW-DF2": 1.84, "RPBE": 2.46}, "agreement": "The slab's 3 methods with dispersion agree on the sign, and span 0.18 eV, or 11% of r²SCAN+rVV10's value. RPBE, without dispersion, has the same sign as r²SCAN+rVV10.", "zero_point_term_to_add_eV": {"r²SCAN+rVV10": 0.02}}, {"quantity": "reverse barrier, with further reactions", "definition": "The energy of the saddle less that of the path's end. It isn't that of the equation as written, since other bonds have changed too (in the saddle, Ge121–F145 parted or parting; in the path's end, Ge121–F145 parted).", "eV": {"r²SCAN+rVV10": 0.37, "HSE06-D3(BJ)": 0.47, "rev-vdW-DF2": 0.31, "RPBE": 0.35}, "agreement": "The slab's 3 methods with dispersion span 0.16 eV, or 43% of r²SCAN+rVV10's value.", "zero_point_term_to_add_eV": {"r²SCAN+rVV10": -0.13}}, {"quantity": "adsorption energy", "definition": "The energy of the path's start less that of the reactants apart. It's negative where the gas binds, before it reacts. Only places near the reacting sites were searched.", "eV": {"r²SCAN+rVV10": -0.36, "HSE06-D3(BJ)": -0.28, "rev-vdW-DF2": -0.26, "RPBE": -0.01}, "agreement": "The slab's 3 methods with dispersion agree on the sign, and span 0.10 eV, or 28% of r²SCAN+rVV10's value.", "zero_point_term_to_add_eV": {"r²SCAN+rVV10": 0.06}}, {"quantity": "reaction energy, with further reactions", "definition": "The energy of the path's end less that of the reactants apart. It's negative where the step releases energy. The product is the minimum in which this path ends, and may not be the lowest. It isn't that of the equation as written, since other bonds have changed too (in the path's end, Ge121–F145 parted).", "eV": {"r²SCAN+rVV10": 1.29, "HSE06-D3(BJ)": 1.29, "rev-vdW-DF2": 1.54, "RPBE": 2.11}, "agreement": "The slab's 3 methods with dispersion agree on the sign, and span 0.25 eV, or 19% of r²SCAN+rVV10's value. RPBE, without dispersion, has the same sign as r²SCAN+rVV10.", "zero_point_term_to_add_eV": {"r²SCAN+rVV10": 0.15}}], "notes": ["No rate is given, since the barrier or the vibrations that were calculated don't support one."], "states": {"about": "All of these are r²SCAN+rVV10's, unless a key names another method. An atom's number is its place in the cell, and a bonded neighbour is any atom within about 1.3 times the sum of the covalent radii, which at a saddle can be a mere contact. Energies count from the surface before the step, with any arriving gas far away. An imaginary wavenumber is from DFT's curvature along a direction that the optimiser's model gave, so its size is roughly a lower limit. Stiff vibrations are the harmonic ones above 1300 cm⁻¹, of the atoms around the reacting bonds alone. A slab's gap and edges are those of the whole thin slab at its k-points, surface states and underside included, so they aren't the material's own. Where a molecule has no bound empty level, its LUMO is a state of its box. The dipole is the whole cell's, and is positive where its positive end is on top. Bader's charges are from VASP's smooth valence density, in basins that critic2 found, and in tests lay up to 0.23 e from those of our DFT code (about 6% of Si's, and 10% of H's). ", "in_order": [{"state": "the surface before the step", "is": "a minimum", "lengths_Å": {"Ge121–O133": 1.86}, "bonded_neighbours_Å": {"Ge121": "O115 1.84, O117 1.84, O133 1.86, O128 1.86, F147 1.92, F145 1.92", "O133": "Ge121 1.86, Ge139 1.91, Ge143 1.91"}, "bader_charges_e": {"Ge121": 2.63, "O133": -1.27}, "gap_eV": {"r²SCAN+rVV10": 2.75, "HSE06-D3(BJ)": 4.05}, "band_edges_from_the_vacuum_eV": {"r²SCAN+rVV10": {"highest_filled": -9.76, "lowest_empty": -7.01}, "HSE06-D3(BJ)": {"highest_filled": -10.79, "lowest_empty": -6.74}}, "dipole_e_Å": -0.02}, {"state": "the arriving gas", "is": "a molecule of HF", "lengths_Å": {"F157–H158": 0.92}, "stiff_vibrations_per_cm": [4055], "bonded_neighbours_Å": {"F157": "H158 0.92", "H158": "F157 0.92"}, "bader_charges_e": {"F157": -0.77, "H158": 0.77}, "homo_lumo_gap_eV": {"r²SCAN+rVV10": 9.72, "HSE06-D3(BJ)": 10.73}}, {"state": "the path's start", "is": "a minimum", "energy_eV": -0.36, "lengths_Å": {"Ge121–F157": 3.44, "F157–H158": 0.93, "O133–H158": 2.92, "Ge121–O133": 1.87}, "stiff_vibrations_per_cm": [3863], "bonded_neighbours_Å": {"Ge121": "O117 1.85, O115 1.85, O128 1.86, O133 1.87, F147 1.91, F145 1.92", "O133": "Ge121 1.87, Ge143 1.90, Ge139 1.91", "F157": "H158 0.93", "H158": "F157 0.93"}, "bader_charges_e": {"Ge121": 2.63, "O133": -1.28, "F157": -0.81, "H158": 0.8, "sum over the atoms from the gas": 0.0}, "gap_eV": {"r²SCAN+rVV10": 2.75, "HSE06-D3(BJ)": 4.05}, "dipole_e_Å": -0.15}, {"state": "the saddle", "is": "a saddle", "energy_eV": 1.66, "lengths_Å": {"Ge121–F157": 1.89, "F157–H158": 1.18, "O133–H158": 1.22, "Ge121–O133": 2.01}, "angles_deg": {"H158–F157–Ge121": 82, "O133–Ge121–F157": 69}, "imaginary_wavenumber_per_cm": 775, "stiff_vibrations_per_cm": [1730], "bonded_neighbours_Å": {"Ge121": "O128 1.80, O115 1.82, O117 1.83, O133 2.01, F157 1.89, F147 2.09", "O133": "H158 1.22, Ge139 1.91, Ge143 1.96, Ge121 2.01", "F157": "H158 1.18, Ge121 1.89", "H158": "F157 1.18, O133 1.22"}, "bader_charges_e": {"Ge121": 2.57, "O133": -1.29, "F157": -0.66, "H158": 0.7, "sum over the atoms from the gas": 0.04}, "gap_eV": {"r²SCAN+rVV10": 2.8, "HSE06-D3(BJ)": 4.1}, "dipole_e_Å": -0.15, "other_bonds_since_the_reactants": "Ge121–F145 parted"}, {"state": "the path's end", "is": "a minimum", "energy_eV": 1.29, "lengths_Å": {"Ge121–F157": 1.71, "F157–H158": 2.14, "O133–H158": 1.0, "Ge121–O133": 2.03}, "stiff_vibrations_per_cm": [3322], "bonded_neighbours_Å": {"Ge121": "F157 1.71, F147 2.33, O128 1.81, O115 1.81, O117 1.82, O133 2.03", "O133": "H158 1.00, Ge139 2.01, Ge121 2.03, Ge143 2.07", "F157": "Ge121 1.71", "H158": "O133 1.00"}, "bader_charges_e": {"Ge121": 2.58, "O133": -1.31, "F157": -0.65, "H158": 0.72, "sum over the atoms from the gas": 0.07}, "gap_eV": {"r²SCAN+rVV10": 2.82, "HSE06-D3(BJ)": 4.12}, "dipole_e_Å": -0.21, "other_bonds_since_the_reactants": "Ge121–F145 parted"}]}, "structures": {"about": "Positions in Å of the reacting groups and the atoms that hold them, with the vacuum along +z. The minima and saddles are r²SCAN+rVV10's. The slab is periodic in its plane, so two bonded atoms may be printed a cell apart.", "the path's start": "O115 6.97 5.04 15.92; O117 4.65 3.37 15.92; Ge121 5.82 4.20 17.09; O128 6.91 2.69 17.18; O133 4.73 5.71 17.19; Ge139 2.83 5.88 17.28; Ge143 5.16 7.56 17.27; F145 7.00 5.04 18.34; F147 4.65 3.34 18.34; F157 5.22 5.19 20.33; H158 4.96 6.05 20.09", "the saddle": "O115 6.94 5.05 16.12; O117 4.64 3.38 15.96; Ge121 5.80 4.10 17.19; O128 6.91 2.68 17.25; O133 4.66 5.75 17.29; Ge139 2.75 5.93 17.25; Ge143 5.14 7.65 17.24; F145 7.78 5.34 18.73; F147 4.43 3.07 18.38; F157 5.69 4.76 18.95; H158 4.95 5.53 18.45", "the path's end": "O115 6.93 5.09 16.11; O117 4.62 3.42 16.00; Ge121 5.86 4.05 17.16; O128 6.94 2.61 17.03; O133 4.71 5.70 17.45; Ge139 2.72 5.92 17.24; Ge143 5.15 7.70 17.24; F145 7.63 5.78 18.82; F147 4.21 3.13 18.50; F157 6.14 4.18 18.84; H158 4.72 5.73 18.44"}, "notes_on_the_results": {"doubts": ["By the saddle, Ge121–F145 parted too. The search didn't ask for that, and the energies include it."]}, "run_times": ["search for the step's paths with the learned potential PET-MAD and D3(BJ) (158 atoms): 3,997 s on 16 vCPUs (AMD EPYC).", "starts for a second search with the learned potential PET-MAD and D3(BJ) (158 atoms): 408 s on 8 vCPUs (AMD EPYC).", "searches for saddles and their ends with a learned potential, and not DFT (158 atoms): 51 s on one shared H100.", "single points on a second search's paths with the learned potential PET-MAD and D3(BJ) (158 atoms): 82 s on 4 vCPUs (AMD EPYC).", "r²SCAN+rVV10 relaxation in VASP, with the learned potential PET-MAD choosing the steps, 3 runs (156 to 158 atoms): 748 to 1,852 s each on 32 vCPUs (AMD EPYC, Intel Xeon).", "r²SCAN+rVV10 single point in VASP, after a rough start in RPBE, 6 runs (156 to 158 atoms): 506 to 827 s each on 32 vCPUs (AMD EPYC).", "r²SCAN+rVV10 relaxation of a molecule in VASP, with the learned potential PET-MAD choosing the steps (2 atoms): 112 s on 8 vCPUs (AMD EPYC).", "r²SCAN+rVV10 single point of a molecule in VASP, after a rough start in RPBE (2 atoms): 94 s on 8 vCPUs (AMD EPYC).", "r²SCAN+rVV10 search for saddles and their ends in VASP, with the learned potential PET-MAD choosing the steps (158 atoms): 11,719 s on 32 vCPUs (AMD EPYC).", "search for the lowest product with the learned potential PET-MAD and D3(BJ) (158 atoms): 487 s on 16 vCPUs (Intel Xeon).", "rev-vdW-DF2 single point of a molecule in VASP, after a rough start in RPBE (2 atoms): 34 s on 8 vCPUs (AMD EPYC).", "RPBE single point of a molecule in VASP, after a rough start in RPBE (2 atoms): 20 s on 8 vCPUs (AMD EPYC).", "HSE06-D3(BJ) single point of a molecule in VASP, after a rough start in RPBE (2 atoms): 30 s on 8 vCPUs (AMD EPYC).", "rev-vdW-DF2 single point in VASP, after a rough start in RPBE, 4 runs (156 to 158 atoms): 647 to 821 s each on 16 vCPUs (AMD EPYC, Intel Xeon).", "RPBE single point in VASP, after a rough start in RPBE, 4 runs (156 to 158 atoms): 501 to 811 s each on 16 vCPUs (AMD EPYC, Intel Xeon).", "HSE06-D3(BJ) single point in VASP, after a rough start in RPBE, 4 runs (156 to 158 atoms): 1,565 to 2,224 s each on 32 vCPUs (AMD EPYC).", "r²SCAN+rVV10 force constants by finite differences in VASP, 4 runs (156 to 158 atoms): 15,311 to 18,383 s each on 32 vCPUs (AMD EPYC).", "r²SCAN+rVV10 force constants by finite differences in VASP (2 atoms): 263 s on 8 vCPUs (AMD EPYC)."]}